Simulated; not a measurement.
{"stack_from_the_bottom_up": "Al-terminated CuAl2(110) | C54 TiSi2(001)", "subject": "The electrical resistance and the adhesion of a clean, sharp join of two conductors, as at the floor of a via in a chip's wiring.", "series": ["Sharp joins with Al-terminated CuAl2(110) (what changes is the other conductor, and with it the match of the lattices)", "Sharp joins with C54 TiSi2(001) (what changes is the other conductor, and with it the match of the lattices)"], "method": {"structure": "Plane-wave PAW r²SCAN in our DFT code, at 0 K, with a smooth cutoff centred on 450 eV and no spin–orbit coupling. The slab has 31 atoms and 20 Å², with vacuum beyond it and a dipole correction. Its crystals share one plane lattice, at which each bulk was relaxed along the normal. Each lead's outer planes keep that bulk's spacing, and the upper ones move as one block. The rest was relaxed with 36 k-points in the plane and 0.2 eV of Gaussian smearing, without spin.", "search": "The learned potentials PET-MAD-XS and PET-MAD proposed forms, in 765 relaxations and short anneals. Those varied each crystal's translation and twin, and the number of each lead's atoms at its face (by whole formula units), which come from or go to its bulk. The first, independent searches ended 0.00 and 0.02 J/m² over PET-MAD's lowest, and others went on from their forms, so a lower one may well exist. r²SCAN relaxed 3 forms, and the lowest that kept both leads' crystals whole is given, whose start PET-MAD had put 0.02 J/m² over its own. The faces, their terminations and orientation, and the repeat were chosen, and not searched. The interfaces were kept sharp, so mixing and reaction weren't tried.", "resistance": "Landauer transmission at zero bias between two semi-infinite perfect crystals, from plane-wave PAW DFT in our DFT code, in r²SCAN, PBEsol and LAK (the meta-GGA of Lebeda, Aschebrock and Kümmel), all on one structure. The junction's potential comes from a slab of 61 atoms, with about 15 Å or more of each crystal, k-points that span 38 Å or more, a Gaussian smearing of 0.1 eV and no search for lower electronic states. Each crystal's potential comes from a bulk run of its own. The plane waves fade out smoothly around 450 eV in r²SCAN, 360 eV in PBEsol and 570 eV in LAK. The conductance per area, G, is averaged over the electrons' energies at 300 K, with the atoms at rest, and is summed over 244 inequivalent k-points in r²SCAN, on a fixed mesh of 22×22. With G₁ and G₂ the perfect crystals' ballistic conductances, the specific resistance is 1/G − (1/G₁ + 1/G₂)/2, a formula that takes the arriving electrons' directions to be randomised. 1 fΩ m² is 10⁻¹⁵ Ω m².", "adhesion": "The work of adhesion parts two materials. A bare lead is left with a perfect, pure face, for which any atoms come from or go to its bulk. Each half keeps the stack's plane lattice, and was shaken and relaxed by r²SCAN, with no search for reconstructions. The energies are single points with 84 k-points and 0.15 eV of smearing, extrapolated to none, each with a search for lower electronic states, which tries other magnetic orders in r²SCAN only. PBEsol and RPBE use r²SCAN's structures, scaled evenly to their own mean volume of the two leads."}, "checks_and_errors": {"resistance": "This method missed its lab check. On sharp joins of 27 pairs of elemental metals, the main method differed from the resistances measured in cold, mostly sputtered multilayers by a factor of 1.8 on average, with 16 too high, and several off by over threefold. A magnet counted by a quarter of the sum of its two spins' resistances. Without the 4 pairs that mix most in those samples the mean factor was 1.6. Where two pairs' measurements differ by over 75%, it ordered them rightly 83% of the time. Through a layer of h-BN it was many orders of magnitude under the one measurement, whose transferred sheet may not have been in clean contact. We found no usable measurement for a conducting liner, a residue or a compound's join. As a second code, SIESTA with TBtrans repeated 88 of our smaller junctions in PBEsol, on the same structures and by the same formula. Of those, 53 had a liner or residue, and 81 were drawn at random. It gave no result on 2 more. It hadn't finished 2 more. Our DFT code's whole resistance differed from SIESTA's by a median 1.9%, and by at most 17%.", "adhesion": "Works of adhesion missed our lab check, on 12 similar pairs, nearly all with Cu. Clean cells at 0 K differed from the measurements, most of which were made hot, by 99% of their size on average (10 too high).", "our_tests_of_these_stacks": "In 12 stacks, longer leads with refined k-points moved the resistance by under 4%, but by 9% through graphene. In eight, denser k-points moved the work by under 1%. Relaxing 4 Å more of each lead moved the work by up to 3%, and the resistance by up to 4% in six joins and by 5, 9 and 21% through three crystalline films. In 12 joins drawn at random, a search of twice the effort from another seed found a form over 0.01 J/m² lower once, by 0.02 J/m². Another orientation can change both values far more. ", "limits": "A real join is often rough, mixed or contaminated. A small repeat has no widely spaced misfit dislocations, and fixes the crystals' orientation and strain."}, "layers_in_r²SCAN": {"lower CuAl2": {"crystal": "θ phase", "surface_cells": 1, "principal_strains_in_the_plane_percent": [-0.4, -1.3], "strain_along_the_normal_percent": 0.8}, "upper TiSi2": {"crystal": "C54", "axes_of_its_indices_A": [4.8, 8.2, 8.5], "surface_cells": 1, "principal_strains_in_the_plane_percent": [1.4, 0.4], "strain_along_the_normal_percent": -0.2, "least_angle_between_its_closest_rows_and_those_of_the_crystal_below_deg": 1}, "atoms_added_to_the_lower_and_the_upper_lead's_perfect_face": [0, 0]}, "resistance": {"by_method": {"r²SCAN": {"specific_resistance_fOhm_m2": 3.89, "conductance_per_fOhm_m2": 0.1851, "perfect_crystal's_ballistic_conductance_per_fOhm_m2": {"lower CuAl2": 0.892, "upper TiSi2": 0.528}, "percent_of_channels_reflected": {"lower CuAl2": 79.2, "upper TiSi2": 65.0}, "percent_that_must_reflect_for_want_of_a_channel_at_the_same_wavevector_of_this_cell": {"lower CuAl2": 47.0, "upper TiSi2": 11.0}, "change_in_the_resistance_on_every_other_k_point_percent": -0.1}, "PBEsol": {"specific_resistance_fOhm_m2": 3.61, "conductance_per_fOhm_m2": 0.1962, "perfect_crystal's_ballistic_conductance_per_fOhm_m2": {"lower CuAl2": 0.915, "upper TiSi2": 0.529}, "percent_of_channels_reflected": {"lower CuAl2": 78.6, "upper TiSi2": 62.9}, "percent_that_must_reflect_for_want_of_a_channel_at_the_same_wavevector_of_this_cell": {"lower CuAl2": 49.0, "upper TiSi2": 11.0}, "change_in_the_resistance_on_every_other_k_point_percent": -2.4}, "LAK": {"specific_resistance_fOhm_m2": 3.94, "conductance_per_fOhm_m2": 0.1837, "perfect_crystal's_ballistic_conductance_per_fOhm_m2": {"lower CuAl2": 0.881, "upper TiSi2": 0.532}, "percent_of_channels_reflected": {"lower CuAl2": 79.2, "upper TiSi2": 65.4}, "percent_that_must_reflect_for_want_of_a_channel_at_the_same_wavevector_of_this_cell": {"lower CuAl2": 46.0, "upper TiSi2": 11.0}, "change_in_the_resistance_on_every_other_k_point_percent": 0.2}}, "range_across_methods_as_percent_of_their_mean": 8.6, "what_it_adds_to_a_via_of_10_by_10_nm_in_r²SCAN_ohm": 38.9, "specific_resistance_if_the_join_scattered_every_electron_at_random_from_r²SCAN's_leads_fOhm_m2": 1.51}, "adhesion": {"lower CuAl2 | upper TiSi2": {"work_of_adhesion_J_m2": {"r²SCAN": 2.58, "PBEsol": 2.75, "RPBE": 2.04}, "work_functions_of_the_parted_faces_in_r²SCAN_eV": {"lower half": 4.36, "upper half": 3.67}}}, "other_low_forms": [{"r²SCAN_energy_over_the_given_form_J_m2": 0.017, "r²SCAN_specific_resistance_fOhm_m2": 3.73, "doubts": ["Some of these results are doubtful; see the notes after them."], "notes_on_the_results": {"doubts": ["In r²SCAN: a crystal's potential in the slab strays from its bulk's by over 0.15 eV somewhere, so the slab may be too short."]}}], "with_copper_for_comparison": {"Cu(111) | Al-terminated CuAl2(110)": {"work_of_adhesion_J_m2": {"r²SCAN": 2.43, "PBEsol": 2.59, "RPBE": 1.79}}, "Cu(111) | C54 TiSi2(001)": {"specific_resistance_fOhm_m2": {"r²SCAN": 1.87, "PBEsol": 1.87, "LAK": 1.88}, "work_of_adhesion_J_m2": {"r²SCAN": 2.52, "PBEsol": 2.77, "RPBE": 1.93}}}, "bonds_and_charges_in_r²SCAN": {"lower CuAl2 | upper TiSi2": {"spacing_of_the_two_first_layers_A": 1.94, "their_ranges_of_heights_A": [0.0, 0.26], "pairs_of_the_two_materials": {"Al-Si": {"shortest_A": 2.49, "within_2.78_A": {"per_nm2": 10.0, "mean_A": 2.49}}, "Al-Ti": {"shortest_A": 2.91, "within_3.19_A": {"per_nm2": 15.0, "mean_A": 2.96}}, "Cu-Si": {"shortest_A": 2.43, "within_2.92_A": {"per_nm2": 20.0, "mean_A": 2.51}}, "Cu-Ti": {"shortest_A": 2.97, "within_3.32_A": {"per_nm2": 20.0, "mean_A": 3.04}}}, "atoms_at_the_interface": {"lower CuAl2": {"Al": {"atoms": 1, "mean_bader_charge_e": 1.45}, "Cu": {"atoms": 1, "mean_bader_charge_e": -1.2}}, "upper TiSi2": {"Ti": {"atoms": 1, "mean_bader_charge_e": 1.3}, "Si": {"atoms": 2, "mean_bader_charge_e": -0.77}}}}, "the leads' deeper relaxed planes": {"lower CuAl2": {"Al": {"atoms": 4, "mean_bader_charge_e": 0.94}, "Cu": {"atoms": 2, "mean_bader_charge_e": -2.22}}, "upper TiSi2": {"Ti": {"atoms": 2, "mean_bader_charge_e": 1.25}, "Si": {"atoms": 4, "mean_bader_charge_e": -0.6}}}, "net_bader_charge_e_per_nm2": {"lower CuAl2": 0.7, "upper TiSi2": -0.7}}, "notes": ["In r²SCAN, PBEsol and LAK: a crystal's potential in the slab strays from its bulk's by over 0.15 eV somewhere, so the slab may be too short.", "r²SCAN found moments of up to 0.4 μB in the upper half, counting the slab's far faces. The other methods' single points lost them, so those moments may be an artefact of r²SCAN."], "structure": {"about": "The relaxed slab. Its first 7 atoms and its next 6 are perfect crystal, which the lower and the upper lead continue.", "cell_A": [[4.7785, 0.0, 0.0], [-2.3999, 4.188, 0.0], [0.0, 0.0, 34.0]], "atoms_A": [["Al", -0.007, 2.854, 10.776], ["Al", 2.387, 1.511, 9.426], ["Al", -0.002, 0.009, 9.426], ["Al", -0.007, 2.854, 8.077], ["Cu", 1.193, 0.76, 7.289], ["Cu", 3.582, 0.76, 7.287], ["Al", 2.382, 2.854, 6.5], ["Ti", 2.381, 2.853, 24.443], ["Si", -0.033, 1.439, 24.447], ["Si", 2.415, 0.079, 24.447], ["Ti", 1.191, 0.759, 26.576], ["Si", -1.174, 2.173, 26.572], ["Si", 1.156, 3.533, 26.572], ["Al", 1.192, 0.759, 16.055], ["Cu", -0.008, 2.853, 16.056], ["Cu", 3.581, 0.759, 15.886], ["Al", 2.381, 2.853, 14.92], ["Al", -0.021, 1.497, 13.667], ["Al", 2.405, 0.022, 13.667], ["Al", 2.382, 2.854, 12.307], ["Cu", 3.582, 0.76, 11.553], ["Cu", 1.192, 0.76, 11.547], ["Ti", 2.381, 2.852, 17.827], ["Si", 2.439, 0.012, 18.082], ["Si", -0.057, 1.505, 18.081], ["Ti", 3.581, 0.759, 20.19], ["Si", -1.263, 3.598, 20.138], ["Si", 1.245, 2.108, 20.138], ["Ti", -0.009, 2.852, 22.281], ["Si", 0.048, 0.068, 22.303], ["Si", 2.334, 1.45, 22.303]]}, "run_times": ["r²SCAN relaxation of a bulk crystal, in our DFT code, 2 runs (6 atoms): 13 to 24 s each on 16 vCPUs (AMD EPYC).", "r²SCAN relaxation of the bulk crystals on their common plane lattice, in our DFT code (6 atoms): 112 s on 16 vCPUs (Intel Xeon).", "search for the stack's forms with the learned potentials PET-MAD-XS and PET-MAD, 4 runs (31 atoms): 178 to 252 s each on 16 vCPUs (AMD EPYC, Intel Xeon).", "r²SCAN relaxation of the stack, in our DFT code, 3 runs (31 atoms): 58 to 80 s each on 16 vCPUs (Intel Xeon).", "r²SCAN single point, in our DFT code, 4 runs (15 to 31 atoms): 211 to 359 s each on 16 vCPUs (AMD EPYC, Intel Xeon).", "r²SCAN relaxation of one of the parted halves, in our DFT code, 2 runs (15 to 16 atoms): 27 to 43 s each on 16 vCPUs (Intel Xeon).", "PBEsol relaxation of a bulk crystal, in our DFT code, 2 runs (6 atoms): 15 to 32 s each on 16 vCPUs (AMD EPYC).", "PBEsol single point, in our DFT code, 3 runs (15 to 31 atoms): 47 to 134 s each on 16 vCPUs (AMD EPYC, Intel Xeon).", "RPBE relaxation of a bulk crystal, in our DFT code, 2 runs (6 atoms): 29 to 37 s each on 16 vCPUs (AMD EPYC).", "RPBE single point, in our DFT code, 3 runs (15 to 31 atoms): 41 to 204 s each on 16 vCPUs (AMD EPYC, Intel Xeon).", "r²SCAN transmission in our DFT code, 2 runs (61 atoms): 343 to 512 s each on 16 vCPUs (Intel Xeon).", "PBEsol transmission in our DFT code (61 atoms): 833 s on 16 vCPUs (Intel Xeon).", "LAK transmission in our DFT code (61 atoms): 428 s on 16 vCPUs (Intel Xeon)."]}